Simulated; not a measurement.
{"formula": "HfNiSn", "space_group": "F-43m", "property": "relaxed structure and ground state", "method": {"name": "LAK", "program": "VASP 6.6.1", "in_general": "The crystal is relaxed with density functional theory in VASP, a plane-wave PAW code, using LAK, a meta-GGA functional, with spin. DFT starts from a learned potential's guess (PET-MAD or PET-OMat) where that lies near the starting structure, and from the starting structure too where the guess goes far. A few collinear magnetic orders are tried wherever a moment survives, and the relaxation keeps the starting symmetry unless such an order lowers it. All this is at 0 K, for perfectly ordered crystals, without zero-point energy, spin–orbit coupling, a Hubbard U or long-range dispersion forces. VASP gives the energies, forces and stresses, and our own optimiser moves the atoms and the cell, with the stress corrected for the finite cutoff."}, "values": {"volume_Å3_per_atom": 19.56, "density_g_per_cm3": 10.07, "formation_energy_eV_per_atom": -0.527, "band_gap_eV": 0.59, "least_direct_gap_eV": 1.63, "magnetic_order": "none"}, "structure": {"cell": {"a": 6.169}, "sites": [["Hf", "4a", 0, 0, 0], ["Ni", "4c", 0.25, 0.25, 0.25], ["Sn", "4b", 0.5, 0.5, 0.5]], "relaxed_in": "LAK", "starting_structure": "a calculated one from the Materials Project", "before_relaxation": {"space_group": "F-43m", "cell": {"a": 6.069}, "sites": [["Hf", "4a", 0, 0, 0], ["Ni", "4c", 0.25, 0.25, 0.25], ["Sn", "4b", 0.5, 0.5, 0.5]]}}, "notes_on_the_results": {"notes": ["Relaxed HfNiSn: space group F-43m, 3 atoms in the primitive cell, 19.56 Å³ per atom, 10.07 g/cm³", "Neighbours: Hf has 4 Ni at 2.67 Å and 6 Sn at 3.08 Å. Ni has 4 Hf at 2.67 Å and 4 Sn at 2.67 Å. Sn has 4 Ni at 2.67 Å and 6 Hf at 3.08 Å.", "Formation energy: −0.527 eV per atom, from hcp Hf (space group P6_3/mmc), ferromagnetic fcc Ni (space group Fm-3m) and grey Sn (space group Fd-3m).", "Magnetism: no moments survive from a start with parallel spins.", "Band gap (LAK): 0.59 eV, indirect, from Γ to X. The least direct gap is 1.63 eV, at X."]}, "run_times": {"this_calculation": ["VASP, LAK single point, 3 runs (3 atoms): from 51 s (5×5×5 k-mesh, spin-polarised, light settings) to 82 s (8×8×8 k-mesh) on 4 vCPUs (Intel Xeon), summing to 3.4 min.", "The learned potential PET-OMat, finite-difference Hessian to precondition DFT's relaxation (3 atoms): 11 s on 4 vCPUs (AMD EPYC).", "VASP, LAK relaxation (3 atoms, 6×6×6 k-mesh, 4 steps): 2.7 min on 4 vCPUs (Intel Xeon).", "VASP, LAK single point with band energies (3 atoms, 7×7×7 k-mesh, bands at 102 k-points): 2.8 min on 4 vCPUs (Intel Xeon).", "Together these used 36 vCPU-minutes."]}}